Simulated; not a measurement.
{"formula": "HfCoSn", "space_group": "P-62m", "property": "electric field gradients and quadrupole couplings", "method": {"name": "r²SCAN", "program": "dft", "known_error": "In our tests on 74 crystals, none a known magnet or with a U, 83 quadrupole couplings lay typically 10% from the measured ones, but small ones can be far off, and in four salts with nearly degenerate d orbitals Fe's Mössbauer splittings were mostly 1.6 to 3 times too large."}, "notes": ["The gradients are for atoms at rest. Vzz is the tensor's principal value of largest size. A coupling is the size of eQVzz/h, for the isotope's tabulated quadrupole moment Q (Stone, IAEA, INDC(NDS)-0833, 2021). A site's number counts its element's sites in the structure's order.", "Spin–orbit coupling is left out, which can move the gradients at and beside Hf and Sn. In our tests it moved some heavy elements' by next to nothing, and Bi's in Bi₂Se₃ by over half.", "The gradients are those of the magnetic state, whose order, uneven filling of the orbitals or slight distortion can give a site a gradient or an asymmetry that the structure's symmetry forbids. Where it makes a site's atoms differ, the largest is given. An NQR line leaves out the hyperfine field of that order, which would split it.", "The remaining notes are on the crystal's structure and ground state.", "r²SCAN puts the magnetic metals Cr, Fe and Co too low in energy beside many of their compounds, so one that has been made can seem unstable, most of all where that element is among its competing phases.", "r²SCAN can give a metal moments that are too large, or that the real one lacks, and can choose the wrong order."], "caution": "Some of these results are doubtful; see the notes after them.", "structure": {"cell": {"a": 7.11, "c": 3.543}, "sites": [["Hf", "3f", 0.3942, 0, 0], ["Co", "1a", 0, 0, 0], ["Co", "2d", "1/3", "2/3", 0.5], ["Sn", "3g", 0.7349, 0, 0.5]], "relaxed_in": "r²SCAN", "starting_structure": "a calculated one from the Alexandria database"}, "values": {"sites": {"Hf": {"Vzz_1e21_V_per_m2": 8.81, "asymmetry": 0.65, "isotope": "177Hf", "quadrupole_coupling_size_MHz": 718, "highest_NQR_line_MHz": 147}, "Co1": {"Vzz_1e21_V_per_m2": 1.8, "asymmetry": 0.0, "Vzz_axis": "along c", "isotope": "59Co", "quadrupole_coupling_size_MHz": 18.3, "highest_NQR_line_MHz": 3.92}, "Co2": {"Vzz_1e21_V_per_m2": 6.13, "asymmetry": 0.0, "Vzz_axis": "along c", "isotope": "59Co", "quadrupole_coupling_size_MHz": 62.2, "highest_NQR_line_MHz": 13.3}, "Sn": {"Vzz_1e21_V_per_m2": -4.36, "asymmetry": 0.5}}}, "ground_state": {"method": "r²SCAN", "program": "dft", "energy_above_hull_meV_per_atom": 13, "magnetic_order": "antiferromagnetic"}, "notes_on_the_results": {"notes": ["By Löwdin's projections, Co1's d orbitals hold 8.06 electrons, and dxy + dx²−y² − (dxz + dyz)/2 − dz² is −0.05, with z along the axis of Vzz; Co2's d orbitals hold 7.86 electrons, and dxy + dx²−y² − (dxz + dyz)/2 − dz² is +0.19, with z along the axis of Vzz. These counts move charge from anions to cations, so they compare only between sites with like neighbours, and to about 0.03 electron. A positive imbalance makes Vzz more positive, but uneven p orbitals, which aren't counted, often outweigh it.", "At Hf and Sn, a coarser mesh of k-points may change the gradient by up to a quarter, or by 0.04 × 10²¹ V/m² where it is small."]}, "run_times": {"this_property": ["r²SCAN single point with electric field gradients, 2 runs (9 atoms, spin-polarised): 93 s (1,458 k-points) and 4.4 min (3,312 k-points) on 16 vCPUs (Intel Xeon).", "r²SCAN single point (9 atoms, 686 k-points, spin-polarised): 83 s on 16 vCPUs (Intel Xeon).", "Together these used 2.0 vCPU-hours."]}}